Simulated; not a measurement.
{"material": "amorphous Si₇₁B₂₁Y₈ oxynitride with 64% N", "family": "silicate glasses and oxynitrides", "design": {"base": "Si", "second": "B", "second_percent": 21, "third": "Y", "third_percent": 8, "fourth": null, "fourth_percent": 0, "nitrogen": 64}, "nominal_atomic_percent": {"B": 8.73, "N": 37.39, "O": 21.03, "Si": 29.52, "Y": 3.33}, "method": "The learned potential PET-MAD-S 1.6 cooled 6 melts of about 101 atoms (starting temperature 3800 to 4100 K) at 110 K/ps, with its pressure corrected to DFT's, to 45% of their starting temperature, and then to 300 K in a few ps. r²SCAN+rVV10 then relaxed each glass's atoms and volume at 0 K. Springs kept the hot anions from pairing. So fast a quench leaves more disorder than a real glass has, and the composition may really crystallise or unmix. VASP then calculated the cells in r²SCAN+rVV10 at one k-point, without spin. A cell counts as relaxed if no force is over 0.15 eV/Å. A learned potential proposes how the ions follow a strain or a field, and directions in which it slides are pinned. That can leave one cell's modulus a fifth too high. The moduli are Voigt's averages, an upper bound. Neighbours are counted within 1.32 times the cation's usual distance to its three nearest anions, and their means are over the cations. The mean bond length averages each kind of bond's median. The formation energy is from the elements' crystals and molecules, whose runs had their own cutoff and k-meshes, with no correction. The electrons' responses are plain r²SCAN's. The spectrum is of independent electrons on a finer mesh, with the empty bands raised by HSE06's shift. Tauc's line is fitted where α is 30,000 to 200,000 per cm, and no gap is given where it ends well below the cells' lowest transitions. The index is at 633 nm, from ε∞ in a finite field, with that spectrum's dispersion.", "check_against_measurements": {"summary": "Against measurements on dense films and bulk glasses of oxides and oxynitrides, this method's mean error, and its root-mean-square error in a change, were: density 1% low and 5% (45 cases); Young's modulus 18% low and 21% (29 cases); index 1% high and 3% (34 cases); dielectric constant κ 3% low and 37% (76 cases); Tauc gap 13% low and 23% (31 cases, and 1 with no value). Over amorphous materials of all sorts, they were 1% high and 2% for 50 bond lengths, and 1% high and 13% for 53 coordination numbers. No formation energy or thermal conductivity was compared.", "properties": {"density": {"bar": "met", "least_change_taken_as_resolved": "12%"}, "Young's modulus": {"bar": "missed, with an error in a change of 21% (23% among films), against a bar of 11% and 64% for predicting no change", "least_change_taken_as_resolved": "26%"}, "refractive index": {"bar": "missed, with an error in a change of 4.1% among films, against a bar of 3.5% and 19% for predicting no change", "least_change_taken_as_resolved": "7%"}, "dielectric constant κ": {"bar": "missed, with an error in a change of 37% (45% among films), against a bar of 15% and 90% for predicting no change", "least_change_taken_as_resolved": "57%"}, "Tauc gap": {"bar": "missed, with an error in a change of 23%, against a bar of 9% and 39% for predicting no change", "least_change_taken_as_resolved": "26%"}, "mean bond length": {"bar": "missed, with an error in a change of 2.7% among films, against a bar of 2% and 22% for predicting no change", "least_change_taken_as_resolved": "4%"}, "mean coordination number": {"bar": "missed, with an error in a change of 13% (15% among films), against a bar of 10% and 69% for predicting no change", "least_change_taken_as_resolved": "17%"}}}, "caution": "Some of these results are doubtful; see the notes after them.", "density_g_per_cm3": {"mean": 2.94, "standard_error": 0.03, "cells": 6}, "youngs_modulus_gpa": {"mean": 159.396, "standard_error": 5.907, "cells": 6}, "refractive_index": {"mean": 1.865, "standard_error": 0.005, "cells": 4}, "static_dielectric_constant": {"mean": 7.486, "standard_error": 0.225, "cells": 4}, "tauc_gap_ev": {"mean": 4.755, "standard_error": 0.091, "cells": 4}, "mean_coordination": {"mean": 3.933, "standard_error": 0.021, "cells": 6}, "mean_bond_length_angstrom": {"mean": 1.747, "standard_error": 0.008, "cells": 6}, "formation_energy_ev_per_atom": {"mean": -1.7, "standard_error": 0.013, "cells": 6}, "reuss_lower_bound_on_youngs_modulus_gpa": 152.362, "neighbours": {"B": {"N": {"number": 2.358, "median_distance_angstrom": 1.457}, "O": {"number": 0.547, "median_distance_angstrom": 1.381}}, "N": {"B": {"number": 0.551, "median_distance_angstrom": 1.457}, "Si": {"number": 2.211, "median_distance_angstrom": 1.737}, "Y": {"number": 0.322, "median_distance_angstrom": 2.374}}, "O": {"B": {"number": 0.228, "median_distance_angstrom": 1.381}, "Si": {"number": 1.677, "median_distance_angstrom": 1.639}, "Y": {"number": 0.386, "median_distance_angstrom": 2.337}}, "Si": {"N": {"number": 2.804, "median_distance_angstrom": 1.737}, "O": {"number": 1.19, "median_distance_angstrom": 1.639}}, "Y": {"N": {"number": 3.65, "median_distance_angstrom": 2.374}, "O": {"number": 2.45, "median_distance_angstrom": 2.337}}}, "spectrum": {"note": "Near and below the gap it includes the defect states that so fast a quench leaves.", "photon_energy_ev": [3.8, 4.3, 4.8, 5.3, 5.8, 6.3, 6.8, 7.3, 7.8], "epsilon_2": [0.0, 0.015, 0.064, 0.185, 0.481, 0.856, 1.421, 2.043, 2.402]}, "notes_on_the_results": {"known_limit": "Over the 6 cells of amorphous Si₇₁B₂₁Y₈ oxynitride with 64% N, 6 of the 53 B atoms have only two neighbours. The learned potential's fast quench often leaves such atoms, so boron's coordination here, and the properties that depend on it, needn't be a real glass's.", "remarks": ["HSE06's highest filled and lowest empty levels at Γ, which may be a defect's, lie 4.28, 4.31, 4.82, 4.14 eV apart in the cells. It puts the six levels on each side of the gap 0.96 eV further apart, on average, than r²SCAN does.", "Tauc's line is fitted to the cells' mean r²SCAN spectrum of independent electrons, raised by that much, where α is 30,000 to 200,000 cm⁻¹. α first reaches 10,000 cm⁻¹ at 4.95 eV and 100,000 cm⁻¹ at 6.10 eV.", "The cells' own indices are 1.880, 1.863, 1.856, 1.860, and those cells' mean density is 2.919 g/cm³."]}, "run_times": ["melt and quench on the learned potential PET-MAD-S 1.6 (with VASP's single points, to correct its pressure), 6 runs (101 atoms): 7,053 to 9,040 s each on 4 vCPUs (AMD EPYC).", "r²SCAN+rVV10 relaxation in VASP, 6 runs (101 atoms): 235 to 444 s each on 16 vCPUs (AMD EPYC, Intel Xeon).", "r²SCAN response to a field in VASP, 4 runs (101 atoms): 1,202 to 1,887 s each on 16 vCPUs (AMD EPYC).", "r²SCAN+rVV10 force constants in VASP, 4 runs (101 atoms): 441 to 699 s each on 16 vCPUs (AMD EPYC, Intel Xeon).", "r²SCAN+rVV10 elastic constants in VASP, 6 runs (101 atoms): 547 to 1,086 s each on 16 vCPUs (AMD EPYC, Intel Xeon).", "HSE06 levels in VASP, 4 runs (101 atoms): 126 to 168 s each on 16 vCPUs (AMD EPYC).", "r²SCAN optical spectrum in VASP, 4 runs (101 atoms): 433 to 760 s each on 16 vCPUs (AMD EPYC, Intel Xeon)."]}